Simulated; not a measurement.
{"film": "fluorosilicate glass (SiOF) with 7% F", "gas": "HCl", "method": "Plane-wave PAW DFT in VASP 6.6.1, at Γ, in fixed periodic cells with one neutral molecule or atom of the gas. The learned potential PET-MAD-S 1.6, with D3, proposed the sites and paths, and chose the optimiser's steps. Any structure here was then relaxed on r²SCAN+rVV10's own forces, with a cutoff of 400 eV and VASP's standard PAW datasets for most non-metals. Those settings also gave the vibrations, and leave multiple bonds such as N₂'s about 1% too long. Energies are single points at those structures, with more accurate datasets and a cutoff of 600 eV, in r²SCAN+rVV10, rev-vdW-DF2, PBE0-D3(BJ) and r²SCAN. The last lacks long-range dispersion, and any of them may prefer another site or path than the first's. Spin is assumed to be absent. Energies have no zero-point or thermal term, unless they say so.", "cells": "The film is modelled by 5 periodic cells, with no surface, which were chosen from 12 for a low energy and a wide gap. Each was built from chosen groups, with no dangling bond, by Wooten, Winer and Weaire's bond switching on our own rough springs, at a chosen 2.1 g/cm³, so its chemistry is assumed, and a deposited film has more defects. The learned potential PET-MAD-S 1.6 then relaxed each, with or without a brief anneal, and kept whichever of 50 or more local disturbances lowered it, and r²SCAN+rVV10 relaxed it to zero stress. This case tried 5 of them, with their atoms relaxed again in VASP.", "check_against_measurements": "This case has no verdict of its own. r²SCAN+rVV10's medians, with zero-point energy, were compared with measurements by marks that were set beforehand. Plain, melt-quenched amorphous SiO₂ passes, against silica glass. For He, Ne, H₂, O₂, Ar and N₂ the barriers to diffusion are off by 0.11 eV (14%) on average, and the permeabilities, at 200 to 1,000 °C, by a factor of 5. With Kr too, the permeabilities' activation energies are off by 0.16 eV (19%). Ar's barriers are too high, and O₂'s and N₂'s too low. SiO₂ of ordinary density that was built by bond switching is too open: its permeabilities are about 30 times too high, and their activation energies just miss their mark of 25%. A looser set of four barriers to diffusion, whose real films may differ from these cells, is off by 44%, and misses its mark of 35%. He's in amorphous ZrSiO₄ is within 1%, and water's is too low by under 10% in SiO₂ and by about a quarter in porous SiCOH, but H₂'s in hydrogenated carbon is six times too high. Against membranes that probably have pores or defects, with no mark, the activation energies of He and H₂ in SiC:H are six to eight times too high, and in the most methylated SiCOH, He's is about 20% too high and CO₂'s a third of the measured one. So a deposited film may pass a gas far more easily than these cells do.", "known_errors": "These are of the barrier to permeation in r²SCAN+rVV10, with percentages of the values' mean size. A case's cells scatter by 0.42 eV (37%) on average, as a standard deviation, so a median of five is itself rough. In cells of 22 films, nearly all of light elements, eight k-points or single points in a second code (our DFT code) each moved it by under 0.01 eV (under 1%) on average. Relaxing at the final settings moved it by 0.02 eV (1%), mostly through one cell that fell by a fifth. In the learned potential, eight copies of the cell with one molecule lowered it by 0.04 eV (3%) on average, and by up to 0.12 eV, in the 20 that converged. A harder search from another seed gave the same value, to 0.03 eV, in 24 of 28 cells, a lower one in two, a higher one in one, and no path in one. ", "film_alone": {"atoms_in_a_cell": {"Si": 36, "F": 8, "O": 68}, "density_g_per_cm3": 2.19, "median_gap_at_Γ_eV": {"r²SCAN+rVV10": 6.45, "rev-vdW-DF2": 5.65, "PBE0-D3(BJ)": 8.45, "r²SCAN": 6.57}}, "definitions": "A cell's path is the lowest that was found on which the gas can go on without end, in any one direction, through the periodic film. A window is a narrow place between two voids, and a top is a maximum of the energy along a path. The barrier to permeation is the highest top's energy minus the free gas's, and is negative where the whole path lies below that. The barrier to diffusion is that top's energy minus the cell's lowest site's, for a gas that has come to equilibrium among the sites. The gas has to stay whole, with no new covalent bond, though it may bind to a metal's ion, and H₂O, NH₃, HF and H₂ to any cation. Nothing here includes pinholes, cracks, grain boundaries, pores wider than a cell or transport after a reaction, any of which can carry far more in a real film. The potential searched the windows, dropping any hop in which the gas reacts, and it alone shows that a path joins up. DFT converged those of its tops that could be the highest, and their rivals, and then relaxed to both sides of the highest. A ring is a loop of the film's bonds at that top. The gas is followed in straight lines from the top to the minima on both sides, and may cross the smallest ring well before or after the top, which counts only if that ring is still whole. A larger ring is also named if one was found around the gas at the top. A top's lowest vibration is taken for the one along the path, and is left out. The gas's vibrations are harmonic, with the film held. One whose force constant is negative or under 0.05 eV/Å² is listed as soft, and is raised to that wherever it's used. The film's strain energy is that of its atoms as they stand, with the gas taken away, minus the relaxed film's. Two of the film's atoms count as bonded up to 0.33 Å beyond their covalent radii's sum, but not a metal to a metal, Si or Ge, nor two cations that only share an edge. A bond is listed as broken or made only if their distance also changes by more than 0.5 Å.", "cells_with_a_value": 5, "median_barrier_to_permeation_eV": {"r²SCAN+rVV10": 0.59, "rev-vdW-DF2": 0.69, "PBE0-D3(BJ)": 0.68, "r²SCAN": 0.88}, "methods_with_dispersion_agree_on_that": {"on_the_sign": true, "spread_eV": 0.1, "as_a_percent_of_r²SCAN+rVV10's": 17}, "median_barrier_to_diffusion_eV": {"r²SCAN+rVV10": 1.01, "rev-vdW-DF2": 1.06, "PBE0-D3(BJ)": 1.06, "r²SCAN": 1.04}, "r²SCAN+rVV10's_medians_with_the_gas's_zero-point_energy_eV": {"permeation": 0.64, "diffusion": 1.03}, "rough_permeability": {"about": "By transition-state theory at each cell's highest top alone: (kT/h) × (q_top/q_gas) × exp(−E/kT) × L²/(3V) ÷ RT. E is the barrier to permeation with no zero-point energy, L the path's repeat and V the cell's volume. q_top is the partition function of the gas's vibrations there, less the lowest, and q_gas the free ideal gas's in a unit volume, both from the bottoms of their wells. Every method takes r²SCAN+rVV10's vibrations. For a dilute gas, the flux through a film is this times the difference in pressure, divided by the thickness. It leaves out other paths and tops, tunnelling, the film's own motion and any change in the film on heating. It's therefore uncertain by a power of ten at best, and by many where the barrier is high, the film is cold or the cells differ. At 25 °C the median cell's lowest site would be half full at about 1e5 Pa, above which the gas isn't dilute and this may not hold.", "median_log10_of_mol_per_m_s_Pa": {"25 °C": {"r²SCAN+rVV10": -25.9, "rev-vdW-DF2": -27.6, "PBE0-D3(BJ)": -27.5, "r²SCAN": -30.8}, "200 °C": {"r²SCAN+rVV10": -21.9, "rev-vdW-DF2": -23.0, "PBE0-D3(BJ)": -22.9, "r²SCAN": -25.0}, "400 °C": {"r²SCAN+rVV10": -19.8, "rev-vdW-DF2": -20.6, "PBE0-D3(BJ)": -20.5, "r²SCAN": -22.0}, "900 °C": {"r²SCAN+rVV10": -17.6, "rev-vdW-DF2": -18.0, "PBE0-D3(BJ)": -18.0, "r²SCAN": -18.8}}, "r²SCAN+rVV10's_in_each_cell": {"25 °C": [-30.4, -25.9, -33.3, -23.3, -20.0], "200 °C": [-24.9, -21.9, -26.7, -20.4, -18.1], "400 °C": [-22.1, -19.8, -23.3, -18.9, -17.1], "900 °C": [-19.1, -17.6, -19.7, -17.2, -15.9]}}, "by_cell": {"cell 1": {"search": "The potential tried 73 windows and relaxed 55 hops among 60 sites, in 38,272 force calls. The path repeats after 11.6 Å. DFT was run at 1 of its 3 tops, and at 3 of rival paths.", "highest_top": {"energy_above_the_free_gas_eV": {"r²SCAN+rVV10": 0.82, "rev-vdW-DF2": 0.85, "PBE0-D3(BJ)": 0.9, "r²SCAN": 1.09}, "r²SCAN+rVV10": {"it_is": "a converged saddle", "zero-point_energy_above_the_free_gas's_eV": 0.07, "gas's_wavenumbers_per_cm": [190, 240, 390, 590, 2730], "gas's_bonds_Å": [1.291], "nearest_contacts_Å": "H···O 1.80, H···O 2.45, H···Si 2.57, H···O 2.70, Cl···O 2.77, Cl···O 2.86", "gas's_Bader_charge": -0.01, "from_its_centre_to_the_untouched_film's_nearest_atom_Å": 2.02, "film's_largest_move_Å": "O 0.78", "film's_strain_energy_eV": 0.56, "film's_bonds_changed": "none", "gas's_atoms_from_its_centre_Å": "Cl -0.02 0.02 -0.02; H 0.79 -0.61 0.77", "film's_atoms_within_4_Å_of_that_centre": "O -0.14 1.25 2.49; O -1.47 1.41 -1.93; O 1.69 -2.06 -0.99; O 0.13 -0.65 -2.79; O 1.21 -1.05 2.46; O -1.25 2.66 0.39; Si 0.51 -2.08 -2.12; O -0.82 -2.69 -1.49; Si 0.03 -0.19 3.18; Si -1.15 0.30 -3.05; Si -0.99 2.51 1.97; Si -2.18 2.46 -0.92; O -1.52 -2.85 1.10; O -1.33 -1.04 3.03; Si -2.35 -1.98 2.20; Si -1.60 -3.53 -0.37; O -3.47 -1.13 1.39; F 2.82 0.94 -2.63"}}, "barrier_to_diffusion_eV": {"r²SCAN+rVV10": 1.3, "rev-vdW-DF2": 1.29, "PBE0-D3(BJ)": 1.34, "r²SCAN": 1.32}, "the_step_across_that_top_in_r²SCAN+rVV10": {"gas's_move_Å": 5.2, "film's_largest_move_Å": 0.4, "smallest_ring_found_that_the_gas_passes_through": "Si₇O₇", "top_above_the_minima_on_its_two_sides,_at_the_relaxations'_settings_eV": [0.4, 1.26]}}, "cell 2": {"search": "The potential tried 71 windows and relaxed 15 hops among 49 sites, in 16,862 force calls. The path repeats after 11.8 Å. DFT was run at 2 of its 3 tops, and at 0 of rival paths.", "highest_top": {"energy_above_the_free_gas_eV": {"r²SCAN+rVV10": 0.59, "rev-vdW-DF2": 0.69, "PBE0-D3(BJ)": 0.68, "r²SCAN": 0.88}, "r²SCAN+rVV10": {"it_is": "a converged saddle", "zero-point_energy_above_the_free_gas's_eV": 0.06, "gas's_wavenumbers_per_cm": [140, 210, 250, 370, 2910], "gas's_bonds_Å": [1.281], "nearest_contacts_Å": "H···F 2.31, H···O 2.34, Cl···O 2.74, H···O 2.75, Cl···O 2.90, H···Si 2.93", "gas's_Bader_charge": 0.01, "from_its_centre_to_the_untouched_film's_nearest_atom_Å": 2.2, "film's_largest_move_Å": "O 0.84", "film's_strain_energy_eV": 0.54, "film's_bonds_changed": "none", "gas's_atoms_from_its_centre_Å": "Cl -0.01 0.03 -0.02; H 0.29 -1.03 0.64", "film's_atoms_within_4_Å_of_that_centre": "O -1.53 2.20 -0.73; O 1.21 -1.86 -1.82; O -2.23 1.02 1.55; F 2.56 -1.36 0.31; O -0.79 -0.90 2.71; Si 2.52 -1.13 -1.26; O 2.60 0.42 -1.65; Si -2.75 1.75 0.22; Si -2.28 -0.35 2.38; Si 0.19 -1.92 -3.06; O 2.13 1.04 2.79; Si -0.91 3.04 -1.93; O 3.20 1.82 0.46; O -0.09 -0.46 -3.69; O -3.06 -1.51 1.54; O -3.67 0.73 -0.67; O -0.62 2.06 -3.19; O -1.22 -2.57 -2.62; Si 3.42 1.71 -1.14; O 0.46 3.70 -1.41; O -2.57 0.27 -3.05"}}, "barrier_to_diffusion_eV": {"r²SCAN+rVV10": 1.01, "rev-vdW-DF2": 1.06, "PBE0-D3(BJ)": 1.06, "r²SCAN": 1.04}, "the_step_across_that_top_in_r²SCAN+rVV10": {"gas's_move_Å": 6.7, "film's_largest_move_Å": 0.5, "smallest_ring_found_that_the_gas_passes_through": "Si₉O₉", "larger_ring_found_around_the_gas_at_the_top": "Si₁₁O₁₁", "top_above_the_minima_on_its_two_sides,_at_the_relaxations'_settings_eV": [1.0, 0.49]}}, "cell 3": {"search": "The potential tried 73 windows and relaxed 99 hops among 73 sites, in 54,864 force calls. The path repeats after 11.6 Å. DFT was run at 3 of its 8 tops, and at 5 of rival paths.", "highest_top": {"energy_above_the_free_gas_eV": {"r²SCAN+rVV10": 1.0, "rev-vdW-DF2": 1.11, "PBE0-D3(BJ)": 1.06, "r²SCAN": 1.28}, "r²SCAN+rVV10": {"it_is": "a converged saddle", "zero-point_energy_above_the_free_gas's_eV": 0.07, "gas's_wavenumbers_per_cm": [140, 230, 380, 580, 2740], "gas's_bonds_Å": [1.29], "nearest_contacts_Å": "H···O 1.82, H···O 2.55, H···F 2.61, H···Si 2.70, Cl···O 2.72, H···O 2.87", "gas's_Bader_charge": 0.01, "from_its_centre_to_the_untouched_film's_nearest_atom_Å": 1.74, "film's_largest_move_Å": "F 1.01", "film's_strain_energy_eV": 0.68, "film's_bonds_changed": "none", "gas's_atoms_from_its_centre_Å": "Cl 0.00 -0.01 0.03; H -0.12 0.38 -1.19", "film's_atoms_within_4_Å_of_that_centre": "F -1.93 -1.50 -1.17; O 1.67 0.03 2.19; O -2.50 1.13 -0.61; O 2.37 -1.65 0.11; O 0.30 1.53 -2.54; O 2.17 2.02 -0.68; O 0.15 2.25 2.19; Si 2.83 -0.66 1.31; Si -3.01 -0.35 -1.02; F -1.15 -1.23 2.72; O 0.40 -3.33 -0.56; Si 1.22 2.65 -1.79; Si 1.03 1.21 3.06; Si 1.98 -3.02 -0.64; O 0.16 3.67 -1.14; O 3.75 0.56 0.76; O -2.50 2.48 1.63; Si -3.23 2.33 0.20"}}, "barrier_to_diffusion_eV": {"r²SCAN+rVV10": 1.41, "rev-vdW-DF2": 1.47, "PBE0-D3(BJ)": 1.43, "r²SCAN": 1.44}, "the_step_across_that_top_in_r²SCAN+rVV10": {"gas's_move_Å": 2.7, "film's_largest_move_Å": 1.6, "smallest_ring_found_that_the_gas_passes_through": "Si₉O₉", "larger_ring_found_around_the_gas_at_the_top": "Si₁₀O₁₀", "top_above_the_minima_on_its_two_sides,_at_the_relaxations'_settings_eV": [0.24, 0.32]}}, "cell 4": {"search": "The potential tried 71 windows and relaxed 20 hops among 43 sites, in 17,003 force calls. The path repeats after 11.8 Å. DFT was run at 2 of its 4 tops, and at 3 of rival paths.", "highest_top": {"energy_above_the_free_gas_eV": {"r²SCAN+rVV10": 0.42, "rev-vdW-DF2": 0.52, "PBE0-D3(BJ)": 0.49, "r²SCAN": 0.69}, "r²SCAN+rVV10": {"it_is": "a converged saddle", "zero-point_energy_above_the_free_gas's_eV": 0.06, "gas's_wavenumbers_per_cm": [120, 240, 410, 640, 2570], "gas's_bonds_Å": [1.3], "nearest_contacts_Å": "H···O 1.61, H···Si 2.49, H···Si 2.65, H···O 2.68, Cl···O 2.71, H···O 2.73", "gas's_Bader_charge": -0.03, "from_its_centre_to_the_untouched_film's_nearest_atom_Å": 2.35, "film's_largest_move_Å": "O 0.45", "film's_strain_energy_eV": 0.45, "film's_bonds_changed": "none", "gas's_atoms_from_its_centre_Å": "Cl -0.01 0.00 -0.04; H 0.18 -0.02 1.25", "film's_atoms_within_4_Å_of_that_centre": "O 0.06 -1.09 -2.52; O 0.08 0.41 2.80; O -0.16 2.63 1.49; O 1.79 -2.35 -0.85; O -0.88 1.41 -2.58; Si 0.48 -2.48 -1.80; Si -1.10 -0.10 -3.07; Si -0.80 1.77 2.68; O -0.73 -3.09 -0.97; O 0.06 3.36 -1.06; O -2.32 1.42 2.35; O -2.52 -0.66 -2.57; O -2.79 -2.31 0.51; O 1.05 -1.99 2.92; Si -1.64 -3.41 0.30; Si -0.34 3.83 0.43; O -0.74 -3.44 1.63; Si 0.91 -0.61 3.73; Si -0.66 3.00 -2.46"}}, "barrier_to_diffusion_eV": {"r²SCAN+rVV10": 0.85, "rev-vdW-DF2": 0.93, "PBE0-D3(BJ)": 0.92, "r²SCAN": 0.91}, "the_step_across_that_top_in_r²SCAN+rVV10": {"gas's_move_Å": 4.6, "film's_largest_move_Å": 0.4, "smallest_ring_found_that_the_gas_passes_through": "Si₈O₈", "top_above_the_minima_on_its_two_sides,_at_the_relaxations'_settings_eV": [0.2, 0.77]}}, "cell 5": {"search": "The potential tried 71 windows and relaxed 33 hops among 46 sites, in 20,887 force calls. The path repeats after 17.0 Å. DFT was run at 4 of its 9 tops, and at 1 of rival paths.", "highest_top": {"energy_above_the_free_gas_eV": {"r²SCAN+rVV10": 0.25, "rev-vdW-DF2": 0.43, "PBE0-D3(BJ)": 0.26, "r²SCAN": 0.5}, "r²SCAN+rVV10": {"it_is": "a converged saddle", "zero-point_energy_above_the_free_gas's_eV": 0.06, "gas's_wavenumbers_per_cm": [150, 200, 290, 410, 2850], "gas's_bonds_Å": [1.284], "nearest_contacts_Å": "H···F 1.75, H···O 2.67, Cl···O 2.77, H···O 2.87, H···Si 2.95, Cl···O 3.00", "gas's_Bader_charge": 0.02, "from_its_centre_to_the_untouched_film's_nearest_atom_Å": 2.53, "film's_largest_move_Å": "O 0.72", "film's_strain_energy_eV": 0.29, "film's_bonds_changed": "none", "gas's_atoms_from_its_centre_Å": "Cl -0.03 0.02 0.00; H 0.95 -0.80 0.12", "film's_atoms_within_4_Å_of_that_centre": "O -2.71 0.72 -0.05; O 2.06 1.21 -1.60; F 2.27 -1.91 -0.18; O -2.10 -1.13 1.84; O 0.47 -1.49 2.65; O -0.33 1.76 -2.60; Si -2.77 0.30 1.51; Si 1.10 1.04 -2.85; O 0.81 -0.53 -3.17; O -2.06 1.45 2.38; Si -1.08 -1.96 2.76; Si 3.45 1.47 -0.85; O 0.26 1.57 3.60; Si -3.47 1.65 -1.11"}}, "barrier_to_diffusion_eV": {"r²SCAN+rVV10": 0.66, "rev-vdW-DF2": 0.76, "PBE0-D3(BJ)": 0.61, "r²SCAN": 0.67}, "the_step_across_that_top_in_r²SCAN+rVV10": {"gas's_move_Å": 4.0, "film's_largest_move_Å": 0.6, "smallest_ring_found_that_the_gas_passes_through": "Si₁₀O₁₀", "top_above_the_minima_on_its_two_sides,_at_the_relaxations'_settings_eV": [0.39, 0.18]}}}, "run_times": ["r²SCAN+rVV10 relaxation and vibrations of the free gas, in VASP (2 atoms): 303 s on 16 vCPUs (Intel Xeon).", "single points in r²SCAN+rVV10, then rev-vdW-DF2, then r²SCAN, then PBE0-D3(BJ), in VASP, 16 runs (2 to 114 atoms): 176 to 2,713 s each on 16 vCPUs (AMD EPYC, Intel Xeon).", "r²SCAN+rVV10 relaxation of the film alone, in VASP, 10 runs (112 atoms): 262 to 731 s each on 16 vCPUs (AMD EPYC, Intel Xeon).", "the search for sites and paths with the learned potential PET-MAD-S 1.6, 5 runs (114 atoms): 1,753 to 7,098 s each on 16 vCPUs (AMD EPYC, Intel Xeon).", "r²SCAN+rVV10 relaxation of the gas at a site, in VASP, 19 runs (114 atoms): 158 to 969 s each on 16 vCPUs (AMD EPYC, Intel Xeon).", "r²SCAN+rVV10 search for the saddle at a top, in VASP, 24 runs (114 atoms): 359 to 3,302 s each on 16 vCPUs (AMD EPYC, Intel Xeon).", "r²SCAN+rVV10 relaxations from both sides of the highest top, in VASP, 5 runs (114 atoms): 1,123 to 2,343 s each on 16 vCPUs (AMD EPYC, Intel Xeon).", "single points in r²SCAN+rVV10, in VASP, 10 runs (112 atoms): 239 to 756 s each on 16 vCPUs (AMD EPYC, Intel Xeon).", "r²SCAN+rVV10 vibrations of the gas in the held film, in VASP, 10 runs (114 atoms): 595 to 1,013 s each on 16 vCPUs (AMD EPYC, Intel Xeon)."]}